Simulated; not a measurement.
{"step": "SiFCH3* → CH3* + SiF*", "face": "CsCl-type RuSi(110)", "about": "Part of a network of reactions for the thermal atomic layer deposition of RuSi on itself. The slab was cut from the crystal at rev-vdW-DF2's lattice (a = 2.931 Å), and is 6.3 Å thick, with its lowest 50% of atoms held and Ru and Si outermost. In rev-vdW-DF2 it had the lowest surface energy of 8 endings of 5 low-index faces that aren't polar, each in its smallest cell, at chemical potentials midway between those of the film's equilibria with its two neighbouring solids. In rev-vdW-DF2's tests of this slab with Cl, CO and an adatom, a finer k-mesh than the energies' moved an energy of adsorption by up to 0.03 eV (1.5%), a wider cell (where the site was the same) by 0.02 eV (1.1%), and more held layers by 0.04 eV (2.2%), where the percentages are of those energies' mean size. The film is taken to be this form of the crystal, though it may grow in another, or be amorphous.", "method": "Plane-wave PAW DFT in our DFT code. rev-vdW-DF2 made the structures and vibrations, from starts that learned potentials proposed, and r²SCAN+rVV10, optB88-vdW and RPBE are single points on those structures. optB88-vdW is close kin to rev-vdW-DF2, so their agreement shows little, and RPBE has no dispersion, so it binds large fragments too weakly. A star marks what is adsorbed. Each fragment is alone in its cell on a clean face, where a film that grows is crowded and rough. Energies are electronic, with no zero-point energy unless they say so. The slab is Ru32Si32, with its lowest 32 atoms held, in a cell of 0.97 nm² by 22.5 Å, with a dipole correction. Its k-mesh is 2×2 shifted for structures and 3×3 for energies, which are extrapolated from a Gaussian smearing of 0.2 eV. Each energy had a search for lower electronic states. rev-vdW-DF2's also tested for a magnet, and the other methods have spin only where it found one. Wavenumbers are with the slab held still, so by the reduced mass the stretch of a bond to one of its atoms is too low, by up to about half where that atom is much the lighter. Reactants and products are each at their lowest found, and apart, from runs that aren't among those timed here. Atoms count as bonded within 1.22 times the sum of their covalent radii plus 0.1 Å, and hollows of different stacking aren't told apart.", "search": "The learned potential PET-MAD began 18 scans and 40 guesses with the bonds half made, and refined the lowest, which it also tried at 24 other places. Another learned potential climbed from 32 copies of the lowest tops. DFT tried 3 of the lowest paths, and a lower one may exist. Moves between sites and conformers are taken to be faster than the step. One calculator jumped between all these structures, which is the likely cause of any warning on its trajectory's energy.", "known_errors": ["Against 15 barriers of small molecules on Ru, Rh, Ir and NiAl, derived from measurements (three are those of functionals that match molecular beams, one of them RPBE), the mean absolute error was 0.41 eV (46% of the mean size) in rev-vdW-DF2, 0.50 (55%) in r²SCAN+rVV10, 0.35 (39%) in optB88-vdW and 0.16 (18%) in RPBE. On average rev-vdW-DF2 put the 7 from the gas 0.56 eV (77%) too low, the 5 splittings on the surface 0.29 eV (31%) too low and the 3 recombinations 0.28 eV (22%) too high. In rev-vdW-DF2, 29 differences between them of over 0.2 eV (0.87 on average) were 58% off, and 86% had the right sign. So rev-vdW-DF2 missed our pass mark (0.2 eV and 25%, with differences under 50% off and 85% right in sign). RPBE met it. Trends between faces are barely tested. No measured case had a halogen, a precursor or a large ligand, or was on Mo or a silicide.", "A random 162 steps were searched again on PET-MAD alone, about three times as hard and from another seed. In rev-vdW-DF2 its top was over 0.1 eV lower (about 14% of a typical barrier) in 24, and that much higher in 11. Only 10 of the lower ones were converged saddles that lead to the products, and those were at most 0.5 eV lower.", "As a test of the program alone, VASP made r²SCAN+rVV10 single points on the same structures for 1099 steps of smaller fragments without spin. Its barriers differed from our DFT code's by a mean 0.004 eV (0.6% of their mean size), and by at most 0.03."], "outcome": "The top is a saddle that was converged on DFT's forces, with a negative curvature along its mode. DFT relaxations from its two sides gave the structures before and after it. Those could stop at 0.05 eV/Å, so either may be a shelf and no true minimum.", "top_above_the_reactants_eV": {"rev-vdW-DF2": 1.17, "r²SCAN+rVV10": 1.21, "optB88-vdW": 1.16, "RPBE": 1.22, "range": "0.06 eV, 5% of their mean size (0.05 eV without RPBE)"}, "reaction_energy_eV": {"rev-vdW-DF2": 0.77, "r²SCAN+rVV10": 0.82, "optB88-vdW": 0.83, "RPBE": 0.88, "range": "0.11 eV, 13% of their mean size (0.06 eV without RPBE)", "signs": "agree"}, "rates": {"about": "By transition-state theory, at kT/h over the highest in free energy of the top and the two sides, with no tunnelling, diffusion or count of equivalent paths. Where two fragments meet, a constant is per site, and is to be multiplied by both coverages. The adsorbate's atoms vibrate harmonically on a rigid slab, with imaginary modes and those under 50 cm⁻¹ raised to that, which understates the entropy of what is loosely bound.", "°C": [200, 300, 400], "forward": {"rev-vdW-DF2_zero_point_change_to_the_top_eV": -0.03, "rev-vdW-DF2_prefactor_over_the_top_at_300_°C_per_s": "3.1e+12", "log10_rate_constant_per_s": {"rev-vdW-DF2": [0.4, 2.5, 4.0], "r²SCAN+rVV10": [0.0, 2.2, 3.7], "optB88-vdW": [0.5, 2.6, 4.1], "RPBE": [-0.2, 2.1, 3.6], "range": [0.7, 0.5, 0.5], "range_without_RPBE": [0.5, 0.4, 0.4]}}, "backward": {"rev-vdW-DF2_zero_point_change_to_the_top_eV": -0.01, "rev-vdW-DF2_prefactor_over_the_top_at_300_°C_per_s": "7.9e+11", "log10_rate_constant_per_s": {"rev-vdW-DF2": [7.8, 8.5, 9.0], "r²SCAN+rVV10": [7.9, 8.6, 9.1], "optB88-vdW": [8.6, 9.1, 9.6], "RPBE": [8.4, 9.0, 9.5], "range": [0.8, 0.6, 0.6], "range_without_RPBE": [0.8, 0.6, 0.6]}}}, "in_rev-vdW-DF2": {"apart": {"SiFCH3*": "Si to 2 Ru and 1 Si", "CH3*": "C to 1 Ru", "SiF*": "Si to 2 Ru and 2 Si"}, "along_the_path": {"before": {"eV_against_the_top_on_the_structures_mesh": -1.21, "parting_C1–Si5_Å": 1.88, "bonded": "Si to 2 Ru and 1 Si"}, "top": {"eV_against_the_top_on_the_structures_mesh": 0.0, "parting_C1–Si5_Å": 2.22, "bonded": "C to 1 Si; Si to 2 Ru and 1 Si"}, "after": {"eV_against_the_top_on_the_structures_mesh": -0.3, "parting_C1–Si5_Å": 3.02, "bonded": "C to 1 Si; Si to 2 Ru and 2 Si"}}, "at_the_top": {"bonds_to_the_slab_Å": {"C1–Si(s)": [2.17], "Si5–Ru(s)": [2.34, 2.34], "Si5–Si(s)": [2.45]}, "own_bonds_Å": {"C1–H2": 1.1, "C1–H3": 1.1, "C1–H4": 1.1, "C1–Si5": 2.22, "Si5–F6": 1.61}, "bader_charge_e": 0.04, "bader_charges_e": {"C1": -0.72, "H2": 0.07, "H3": 0.05, "H4": 0.05, "Si5": 1.44, "F6": -0.85}, "work_function_eV": {"clean": 5.14, "with_it": 4.88}, "d_band_centre_of_the_bonded_atoms_when_clean_eV": -1.33, "largest_move_of_a_slab_atom_Å": 0.52, "wavenumbers_cm-1": "206i 55 120 128 133 245 253 302 379 609 707 850 1198 1365 1395 2915 3002 3006", "structure_Å": "C1 0.00 0.00 2.66; H2 0.90 -0.62 2.63; H3 -0.74 -0.59 3.22; H4 0.29 0.90 3.23; Si5 -1.66 1.17 1.77; F6 -2.19 1.55 3.24; Si(s) 0.05 -0.04 0.50; Ru(s) -2.59 0.06 -0.07; Ru(s) -0.92 2.42 -0.07"}}, "run_times": ["a search for a fragment's poses with the learned potential PET-MAD (70 atoms): 311 s on 16 vCPUs (AMD EPYC).", "a search for a step's saddles with the learned potential PET-MAD (70 atoms): 583 s on 16 vCPUs (AMD EPYC).", "rev-vdW-DF2 search for a saddle and its ends in our DFT code, with the learned potential PET-MAD choosing the steps, 2 runs (70 atoms): 299 to 374 s each on 16 vCPUs (AMD EPYC, Intel Xeon).", "rev-vdW-DF2 relaxation of a slab in our DFT code (64 atoms): 22 s on 16 vCPUs (AMD EPYC).", "rev-vdW-DF2 single point on a slab in our DFT code, with a search for lower electronic states, 3 runs (64 to 70 atoms): 13 to 603 s each on 16 vCPUs (AMD EPYC, Intel Xeon).", "r²SCAN+rVV10 single point on a slab in our DFT code, with a search for lower electronic states, 2 runs (64 to 70 atoms): 57 to 94 s each on 16 vCPUs (AMD EPYC).", "optB88-vdW single point on a slab in our DFT code, with a search for lower electronic states, 2 runs (64 to 70 atoms): 25 to 33 s each on 16 vCPUs (AMD EPYC).", "RPBE single point on a slab in our DFT code, with a search for lower electronic states, 2 runs (64 to 70 atoms): 15 to 23 s each on 16 vCPUs (AMD EPYC).", "searches for saddles and their ends with a learned potential, and not DFT (70 atoms): 20 s on one shared H100.", "rev-vdW-DF2 force constants of an adsorbate by finite differences in our DFT code (70 atoms): 317 s on 16 vCPUs (AMD EPYC)."]}